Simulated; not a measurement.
{"material": "amorphous Al₀.₈Ga₀.₂O₁.₂₉N₀.₁₄ on GaN", "family": "amorphous insulators on GaN and silicon carbide", "design": {"channel": "GaN", "host": "Al", "guest": "Ga", "share": 0.2, "nitrogen": 0.1}, "what": "one periodic stack of amorphous Al₀.₈Ga₀.₂O₁.₂₉N₀.₁₄ and GaN(0001), with two interfaces", "formula": "Al44Ga131H18N129O78", "method": "Quenched from the melt with the learned potential PET-MAD, and partly relaxed in r²SCAN with the channel's inner planes held. The barriers use this stack's line-up, HSE06 edges for the channel, and dielectric-dependent PBE0 edges for the vibrating glass. The channel is two mirrored halves, whose backs are capped with hydrogen and face each other across a gap.", "check_against_measurements": {"summary": "Barriers for holes were compared with 18 photoemission values from three groups, mostly of simple oxides on GaN. A change of insulator within one group's values was 0.63 eV off, against 1.03 eV for predicting no change, but among the metal oxides alone it was hardly better than predicting no change. Barriers for electrons failed the same check (1.6 eV off, no better than no change), and oxynitrides, the interface's own dipole and the other properties are unchecked.", "properties": {"barrier for holes": {"bar": "missed, with an error in a change of 0.63 eV, where 0.5 was allowed and predicting no change gives 1.03", "least_change_taken_as_resolved": "0.65 eV"}}, "failed": {"barrier for electrons": "an error in a change of 1.63 eV, against a bar of 0.50 and 1.60 for predicting no change"}}, "known_limit": "Against 12 measured cases on GaN and SiC, ten of this method's conduction edges were within about 0.8 eV, as often high as low. MgO's was about 3 eV too low, and that of an oxide of Al and Ti 1.5 eV too high. So a change in the barrier for electrons between insulators was no better than predicting none.", "caveats": ["By our own rule, a cell is partly crystallised if its cations' strongest Bragg peak is over half a perfect crystal's. Glassy ones have 0.15 to 0.4 of it, and some lie between.", "The hybrid's gaps of these glasses can miss those of real films by about 2 eV either way. Silica's is 9.9 eV against a measured 8.9 (Afanas'ev and Stesmans, 2000), and MgO's barriers on GaN are 2.3 eV for holes and 0.1 for electrons, against a measured 1.2 and 2.8 (Supardan and colleagues, 2019)."], "against_photoemission": "This very pair wasn't compared. In the check's Al₂O₃ on GaN, the insulator's conduction edge over the channel's valence edge is 0.13 eV above the median of 3 series of measurements (whose values span 0.8 eV), and the barrier for holes is within 0.1 eV of the median of 2 series of measurements (whose values span 0.8 eV). Nitrogen moves the valence edge, and this design may miss by another amount.", "quench_ps": 13.8, "partly_crystallised": false, "strongest_bragg_peak_of_the_cations": 0.175, "barriers_ev": {"electrons": 1.96, "holes": 1.006}, "r2scan_gap_at_one_k_point_ev": 1.047, "largest_force_left_ev_angstrom": 0.056, "structure_from_learned_potential": {"lattice_angstrom": [[9.567, 5.524, 0.0], [-9.567, 5.524, 0.0], [0.0, 0.0, 46.996]], "sites_fractional": [["Ga", 0.9896, 0.4941, 0.5965], ["Ga", 0.1655, 0.8385, 0.5965], ["Ga", 0.9891, 0.9955, 0.5959], ["Ga", 0.1555, 0.3315, 0.595], ["Ga", 0.3288, 0.6664, 0.5961], ["Ga", 0.3311, 0.168, 0.5966], ["Ga", 0.4877, 0.4969, 0.5968], ["Ga", 0.6621, 0.8323, 0.5969], ["Ga", 0.497, 0.0006, 0.5975], ["Ga", 0.6573, 0.3408, 0.5959], ["Ga", 0.8312, 0.6649, 0.5968], ["Ga", 0.8237, 0.1637, 0.5973], ["N", 0.1596, 0.6661, 0.5851], ["N", 0.3313, 0.0015, 0.583], ["N", 0.1604, 0.1641, 0.5848], ["N", 0.3241, 0.4988, 0.5823], ["N", 0.4959, 0.833, 0.5832], ["N", 0.4905, 0.3343, 0.582], ["N", 0.6611, 0.6633, 0.5851], ["N", 0.8256, 0.9985, 0.5824], ["N", 0.6598, 0.1715, 0.5842], ["N", 0.8282, 0.4998, 0.5823], ["N", 0.9968, 0.8325, 0.5828], ["N", 0.9896, 0.3295, 0.582], ["Ga", 0.1656, 0.6665, 0.5422], ["Ga", 0.3337, 0.0003, 0.5416], ["Ga", 0.1662, 0.1662, 0.542], ["Ga", 0.3326, 0.5, 0.5412], ["Ga", 0.4999, 0.8337, 0.5417], ["Ga", 0.499, 0.3335, 0.5411], ["Ga", 0.6661, 0.6662, 0.5423], ["Ga", 0.8323, 0.0, 0.5414], ["Ga", 0.6661, 0.1675, 0.5422], ["Ga", 0.8328, 0.4999, 0.5413], ["Ga", 0.9997, 0.833, 0.5415], ["Ga", 0.9982, 0.3326, 0.5412], ["N", 0.0, 0.5, 0.5281], ["N", 0.1667, 0.8333, 0.5281], ["N", 0.0, 0.0, 0.5281], ["N", 0.1667, 0.3333, 0.5281], ["N", 0.3333, 0.6667, 0.5281], ["N", 0.3333, 0.1667, 0.5281], ["N", 0.5, 0.5, 0.5281], ["N", 0.6667, 0.8333, 0.5281], ["N", 0.5, 0.0, 0.5281], ["N", 0.6667, 0.3333, 0.5281], ["N", 0.8333, 0.6667, 0.5281], ["N", 0.8333, 0.1667, 0.5281], ["Ga", 0.0, 0.5, 0.4865], ["Ga", 0.1667, 0.8333, 0.4865], ["Ga", 0.0, 0.0, 0.4865], ["Ga", 0.1667, 0.3333, 0.4865], ["Ga", 0.3333, 0.6667, 0.4865], ["Ga", 0.3333, 0.1667, 0.4865], ["Ga", 0.5, 0.5, 0.4865], ["Ga", 0.6667, 0.8333, 0.4865], ["Ga", 0.5, 0.0, 0.4865], ["Ga", 0.6667, 0.3333, 0.4865], ["Ga", 0.8333, 0.6667, 0.4865], ["Ga", 0.8333, 0.1667, 0.4865], ["N", 0.1667, 0.6667, 0.4729], ["N", 0.3333, 1.0, 0.4729], ["N", 0.1667, 0.1667, 0.4729], ["N", 0.3333, 0.5, 0.4729], ["N", 0.5, 0.8333, 0.4729], ["N", 0.5, 0.3333, 0.4729], ["N", 0.6667, 0.6667, 0.4729], ["N", 0.8333, 1.0, 0.4729], ["N", 0.6667, 0.1667, 0.4729], ["N", 0.8333, 0.5, 0.4729], ["N", 0.0, 0.8333, 0.4729], ["N", 1.0, 0.3333, 0.4729], ["Ga", 0.1667, 0.6667, 0.4312], ["Ga", 0.3333, 1.0, 0.4312], ["Ga", 0.1667, 0.1667, 0.4312], ["Ga", 0.3333, 0.5, 0.4312], ["Ga", 0.5, 0.8333, 0.4312], ["Ga", 0.5, 0.3333, 0.4312], ["Ga", 0.6667, 0.6667, 0.4312], ["Ga", 0.8333, 1.0, 0.4312], ["Ga", 0.6667, 0.1667, 0.4312], ["Ga", 0.8333, 0.5, 0.4312], ["Ga", 0.0, 0.8333, 0.4312], ["Ga", 1.0, 0.3333, 0.4312], ["N", 0.0, 0.5, 0.4176], ["N", 0.1667, 0.8333, 0.4176], ["N", 0.0, 0.0, 0.4176], ["N", 0.1667, 0.3333, 0.4176], ["N", 0.3333, 0.6667, 0.4176], ["N", 0.3333, 0.1667, 0.4176], ["N", 0.5, 0.5, 0.4176], ["N", 0.6667, 0.8333, 0.4176], ["N", 0.5, 0.0, 0.4176], ["N", 0.6667, 0.3333, 0.4176], ["N", 0.8333, 0.6667, 0.4176], ["N", 0.8333, 0.1667, 0.4176], ["Ga", 0.0, 0.5, 0.376], ["Ga", 0.1667, 0.8333, 0.376], ["Ga", 0.0, 0.0, 0.376], ["Ga", 0.1667, 0.3333, 0.376], ["Ga", 0.3333, 0.6667, 0.376], ["Ga", 0.3333, 0.1667, 0.376], ["Ga", 0.5, 0.5, 0.376], ["Ga", 0.6667, 0.8333, 0.376], ["Ga", 0.5, 0.0, 0.376], ["Ga", 0.6667, 0.3333, 0.376], ["Ga", 0.8333, 0.6667, 0.376], ["Ga", 0.8333, 0.1667, 0.376], ["N", 0.1667, 0.6667, 0.3623], ["N", 0.3333, 1.0, 0.3623], ["N", 0.1667, 0.1667, 0.3623], ["N", 0.3333, 0.5, 0.3623], ["N", 0.5, 0.8333, 0.3623], ["N", 0.5, 0.3333, 0.3623], ["N", 0.6667, 0.6667, 0.3623], ["N", 0.8333, 1.0, 0.3623], ["N", 0.6667, 0.1667, 0.3623], ["N", 0.8333, 0.5, 0.3623], ["N", 0.0, 0.8333, 0.3623], ["N", 1.0, 0.3333, 0.3623], ["H", 0.3333, 1.0, 0.3406], ["H", 0.1667, 0.1667, 0.3406], ["H", 0.3333, 0.5, 0.3406], ["H", 0.5, 0.8333, 0.3406], ["H", 0.6667, 0.6667, 0.3406], ["H", 0.6667, 0.1667, 0.3406], ["H", 0.8333, 0.5, 0.3406], ["H", 0.0, 0.8333, 0.3406], ["H", 1.0, 0.3333, 0.3406], ["Ga", 0.0018, 0.5018, 0.0008], ["Ga", 0.1673, 0.8314, 0.9988], ["Ga", 0.0024, 0.0004, 0.0024], ["Ga", 0.1717, 0.3329, 0.0029], ["Ga", 0.3383, 0.6618, 0.9971], ["Ga", 0.3353, 0.1615, 0.9999], ["Ga", 0.5072, 0.5023, 0.9987], ["Ga", 0.6773, 0.8413, 0.0012], ["Ga", 0.5064, 0.9975, 0.0002], ["Ga", 0.6669, 0.3325, 0.0003], ["Ga", 0.8359, 0.663, 0.9963], ["Ga", 0.8413, 0.1727, 0.0021], ["N", 0.1738, 0.6679, 0.0119], ["N", 0.3364, 0.9949, 0.0131], ["N", 0.1723, 0.1656, 0.0142], ["N", 0.3398, 0.5007, 0.0137], ["N", 0.5008, 0.8295, 0.013], ["N", 0.4988, 0.3314, 0.0134], ["N", 0.6735, 0.6688, 0.0131], ["N", 0.841, 0.0073, 0.0155], ["N", 0.6699, 0.1673, 0.0139], ["N", 0.8338, 0.497, 0.0138], ["N", 0.0009, 0.8298, 0.0133], ["N", 0.0066, 0.3383, 0.0148], ["Ga", 0.1686, 0.6674, 0.0544], ["Ga", 0.3335, 0.9989, 0.0549], ["Ga", 0.1678, 0.1664, 0.0558], ["Ga", 0.3354, 0.5014, 0.0551], ["Ga", 0.4995, 0.8323, 0.0548], ["Ga", 0.4997, 0.3335, 0.055], ["Ga", 0.6682, 0.6665, 0.0545], ["Ga", 0.834, 0.0006, 0.0563], ["Ga", 0.6669, 0.1671, 0.0554], ["Ga", 0.8331, 0.5001, 0.055], ["Ga", 0.9993, 0.8313, 0.0548], ["Ga", 0.0006, 0.3343, 0.056], ["N", 0.0, 0.5, 0.0689], ["N", 0.1667, 0.8333, 0.0689], ["N", 0.0, 0.0, 0.0689], ["N", 0.1667, 0.3333, 0.0689], ["N", 0.3333, 0.6667, 0.0689], ["N", 0.3333, 0.1667, 0.0689], ["N", 0.5, 0.5, 0.0689], ["N", 0.6667, 0.8333, 0.0689], ["N", 0.5, 0.0, 0.0689], ["N", 0.6667, 0.3333, 0.0689], ["N", 0.8333, 0.6667, 0.0689], ["N", 0.8333, 0.1667, 0.0689], ["Ga", 0.0, 0.5, 0.1105], ["Ga", 0.1667, 0.8333, 0.1105], ["Ga", 0.0, 0.0, 0.1105], ["Ga", 0.1667, 0.3333, 0.1105], ["Ga", 0.3333, 0.6667, 0.1105], ["Ga", 0.3333, 0.1667, 0.1105], ["Ga", 0.5, 0.5, 0.1105], ["Ga", 0.6667, 0.8333, 0.1105], ["Ga", 0.5, 0.0, 0.1105], ["Ga", 0.6667, 0.3333, 0.1105], ["Ga", 0.8333, 0.6667, 0.1105], ["Ga", 0.8333, 0.1667, 0.1105], ["N", 0.1667, 0.6667, 0.1241], ["N", 0.3333, 1.0, 0.1241], ["N", 0.1667, 0.1667, 0.1241], ["N", 0.3333, 0.5, 0.1241], ["N", 0.5, 0.8333, 0.1241], ["N", 0.5, 0.3333, 0.1241], ["N", 0.6667, 0.6667, 0.1241], ["N", 0.8333, 1.0, 0.1241], ["N", 0.6667, 0.1667, 0.1241], ["N", 0.8333, 0.5, 0.1241], ["N", 0.0, 0.8333, 0.1241], ["N", 1.0, 0.3333, 0.1241], ["Ga", 0.1667, 0.6667, 0.1658], ["Ga", 0.3333, 1.0, 0.1658], ["Ga", 0.1667, 0.1667, 0.1658], ["Ga", 0.3333, 0.5, 0.1658], ["Ga", 0.5, 0.8333, 0.1658], ["Ga", 0.5, 0.3333, 0.1658], ["Ga", 0.6667, 0.6667, 0.1658], ["Ga", 0.8333, 1.0, 0.1658], ["Ga", 0.6667, 0.1667, 0.1658], ["Ga", 0.8333, 0.5, 0.1658], ["Ga", 0.0, 0.8333, 0.1658], ["Ga", 1.0, 0.3333, 0.1658], ["N", 0.0, 0.5, 0.1794], ["N", 0.1667, 0.8333, 0.1794], ["N", 0.0, 0.0, 0.1794], ["N", 0.1667, 0.3333, 0.1794], ["N", 0.3333, 0.6667, 0.1794], ["N", 0.3333, 0.1667, 0.1794], ["N", 0.5, 0.5, 0.1794], ["N", 0.6667, 0.8333, 0.1794], ["N", 0.5, 0.0, 0.1794], ["N", 0.6667, 0.3333, 0.1794], ["N", 0.8333, 0.6667, 0.1794], ["N", 0.8333, 0.1667, 0.1794], ["Ga", 0.0, 0.5, 0.2211], ["Ga", 0.1667, 0.8333, 0.2211], ["Ga", 0.0, 0.0, 0.2211], ["Ga", 0.1667, 0.3333, 0.2211], ["Ga", 0.3333, 0.6667, 0.2211], ["Ga", 0.3333, 0.1667, 0.2211], ["Ga", 0.5, 0.5, 0.2211], ["Ga", 0.6667, 0.8333, 0.2211], ["Ga", 0.5, 0.0, 0.2211], ["Ga", 0.6667, 0.3333, 0.2211], ["Ga", 0.8333, 0.6667, 0.2211], ["Ga", 0.8333, 0.1667, 0.2211], ["N", 0.1667, 0.6667, 0.2347], ["N", 0.3333, 1.0, 0.2347], ["N", 0.1667, 0.1667, 0.2347], ["N", 0.3333, 0.5, 0.2347], ["N", 0.5, 0.8333, 0.2347], ["N", 0.5, 0.3333, 0.2347], ["N", 0.6667, 0.6667, 0.2347], ["N", 0.8333, 1.0, 0.2347], ["N", 0.6667, 0.1667, 0.2347], ["N", 0.8333, 0.5, 0.2347], ["N", 0.0, 0.8333, 0.2347], ["N", 1.0, 0.3333, 0.2347], ["H", 0.3333, 1.0, 0.2564], ["H", 0.1667, 0.1667, 0.2564], ["H", 0.3333, 0.5, 0.2564], ["H", 0.5, 0.8333, 0.2564], ["H", 0.6667, 0.6667, 0.2564], ["H", 0.6667, 0.1667, 0.2564], ["H", 0.8333, 0.5, 0.2564], ["H", 0.0, 0.8333, 0.2564], ["H", 1.0, 0.3333, 0.2564], ["O", 0.3681, 0.2653, 0.8648], ["Al", 0.2773, 0.6246, 0.7023], ["Al", 0.2927, 0.487, 0.6504], ["N", 0.4871, 0.99, 0.6381], ["O", 0.7092, 0.3045, 0.6724], ["Al", 0.6031, 0.6597, 0.757], ["Al", 0.0257, 0.666, 0.8686], ["Al", 0.2799, 0.5047, 0.7687], ["O", 0.438, 0.0191, 0.8524], ["O", 0.3913, 0.0548, 0.6868], ["O", 0.8592, 0.6353, 0.862], ["O", 0.842, 0.5211, 0.7843], ["N", 0.2259, 0.4559, 0.6868], ["Ga", 0.4949, 0.8291, 0.653], ["O", 0.3012, 0.8152, 0.7783], ["Al", 0.3376, 0.2208, 0.9012], ["O", 0.8692, 0.1756, 0.866], ["Al", 0.7916, 0.2446, 0.8427], ["Al", 0.5496, 0.9537, 0.8407], ["O", 0.9623, 0.9464, 0.7369], ["O", 0.6774, 0.4484, 0.9065], ["N", 0.4549, 0.3732, 0.6902], ["Al", 0.8155, 0.989, 0.6535], ["O", 0.0651, 0.638, 0.9068], ["Al", 0.1447, 0.9837, 0.9454], ["Al", 0.0148, 0.703, 0.7061], ["O", 0.8625, 0.2013, 0.9625], ["O", 0.9393, 0.3059, 0.8196], ["O", 0.2481, 0.0419, 0.829], ["Al", 0.041, 0.944, 0.8902], ["O", 0.6678, 0.804, 0.7306], ["O", 0.1635, 0.3409, 0.9635], ["Al", 0.1473, 0.5373, 0.8939], ["O", 0.0869, 0.3932, 0.9148], ["O", 0.0269, 0.8465, 0.791], ["Al", 0.7842, 0.1208, 0.7888], ["O", 0.1185, 0.8592, 0.874], ["O", 0.3728, 0.1797, 0.636], ["O", 0.4496, 0.814, 0.8182], ["Ga", 0.6832, 0.5554, 0.8731], ["O", 0.2569, 0.6084, 0.7397], ["Al", 0.0039, 0.6516, 0.9424], ["Al", 0.0203, 0.1791, 0.8487], ["Al", 0.9708, 0.3159, 0.6511], ["O", 0.2006, 0.5418, 0.8023], ["O", 0.5419, 0.0288, 0.9608], ["O", 0.1916, 0.132, 0.7022], ["O", 0.4136, 0.2245, 0.7424], ["O", 0.6592, 0.8427, 0.6368], ["O", 0.6219, 0.8932, 0.868], ["O", 0.1761, 0.7476, 0.8362], ["Al", 0.4198, 0.316, 0.7755], ["O", 0.1747, 0.8892, 0.6362], ["O", 0.651, 0.9835, 0.6817], ["O", 0.9356, 0.3146, 0.6877], ["O", 0.0552, 0.5175, 0.8608], ["O", 0.1841, 0.0706, 0.911], ["O", 0.6901, 0.0894, 0.8227], ["O", 0.3618, 0.639, 0.9567], ["Al", 0.1149, 0.0151, 0.8069], ["O", 0.1754, 0.0891, 0.7727], ["Al", 0.016, 0.9956, 0.7019], ["O", 0.0143, 0.5055, 0.9607], ["N", 0.1708, 0.3318, 0.7412], ["Al", 0.7973, 0.0109, 0.8823], ["O", 0.6856, 0.1725, 0.9183], ["O", 0.5404, 0.4806, 0.7539], ["O", 0.3314, 0.3741, 0.9083], ["O", 0.8816, 0.6651, 0.6353], ["Al", 0.2539, 0.9161, 0.8495], ["O", 0.9432, 0.9464, 0.6341], ["O", 0.6214, 0.3201, 0.9609], ["O", 0.4683, 0.186, 0.9109], ["O", 0.9406, 0.4488, 0.635], ["O", 0.9505, 0.8539, 0.9198], ["Ga", 0.059, 0.3695, 0.7184], ["Al", 0.8119, 0.3924, 0.7604], ["Al", 0.2685, 0.7212, 0.8097], ["Ga", 0.5523, 0.3815, 0.7223], ["O", 0.8898, 0.5546, 0.6864], ["O", 0.1723, 0.3534, 0.8525], ["Al", 0.8902, 0.6867, 0.776], ["Ga", 0.659, 0.1279, 0.659], ["O", 0.4238, 0.4549, 0.635], ["Al", 0.348, 0.4305, 0.8702], ["O", 0.1366, 0.8231, 0.958], ["O", 0.9593, 0.0151, 0.8696], ["O", 0.9228, 0.1085, 0.7703], ["N", 0.824, 0.1499, 0.6374], ["Al", 0.088, 0.9175, 0.7551], ["O", 0.4576, 0.654, 0.7729], ["O", 0.6142, 0.7309, 0.9109], ["O", 0.3287, 0.6026, 0.8829], ["O", 0.4744, 0.8932, 0.7371], ["O", 0.013, 0.843, 0.686], ["O", 0.346, 0.6586, 0.6357], ["O", 0.0516, 0.1251, 0.8161], ["Al", 0.8155, 0.4876, 0.6518], ["O", 0.7414, 0.2257, 0.7711], ["O", 0.6812, 0.9409, 0.7775], ["O", 0.4935, 0.2786, 0.8038], ["Al", 0.5008, 0.1525, 0.9461], ["Al", 0.6455, 0.275, 0.8969], ["O", 0.3241, 0.1128, 0.9603], ["Al", 0.3436, 0.0183, 0.6521], ["O", 0.6477, 0.4139, 0.6328], ["Al", 0.8546, 0.9086, 0.9408], ["O", 0.2292, 0.9393, 0.7345], ["O", 0.2883, 0.3583, 0.7864], ["Al", 0.5752, 0.8699, 0.7113], ["N", 0.5303, 0.5641, 0.8611], ["Al", 0.8128, 0.9221, 0.7572], ["Al", 0.5206, 0.7046, 0.8799], ["O", 0.0119, 0.0047, 0.963], ["Al", 0.0987, 0.4422, 0.8319], ["O", 0.909, 0.0343, 0.6841], ["Al", 0.714, 0.065, 0.9427], ["O", 0.7691, 0.7477, 0.7729], ["Ga", 0.4384, 0.1953, 0.8371], ["O", 0.6744, 0.284, 0.86], ["O", 0.9477, 0.432, 0.7337], ["O", 0.134, 0.3565, 0.6338], ["Al", 0.0004, 0.8344, 0.6488], ["O", 0.7114, 0.3824, 0.7287], ["Ga", 0.4913, 0.8403, 0.7761], ["Al", 0.6663, 0.4875, 0.9439], ["N", 0.6972, 0.8782, 0.962], ["Ga", 0.3277, 0.4515, 0.9434], ["Ga", 0.2767, 0.8002, 0.7391], ["Al", 0.324, 0.0971, 0.7157], ["O", 0.9873, 0.7265, 0.7424], ["Ga", 0.2776, 0.3327, 0.7068], ["Al", 0.1125, 0.2095, 0.7736], ["N", 0.5172, 0.5146, 0.9573], ["O", 0.1815, 0.716, 0.7019], ["Ga", 0.5564, 0.7063, 0.9474], ["N", 0.8345, 0.6262, 0.957], ["Al", 0.4829, 0.3491, 0.6531], ["Al", 0.8292, 0.3846, 0.7027], ["O", 0.819, 0.0214, 0.9186], ["O", 0.4454, 0.7397, 0.6886], ["Al", 0.0175, 0.3519, 0.9482]]}, "structure_after_r2scan": {"lattice_angstrom": [[9.567, 5.524, 0.0], [-9.567, 5.524, 0.0], [0.0, 0.0, 46.996]], "sites_fractional": [["Ga", 0.9914, 0.4955, 0.5966], ["Ga", 0.1669, 0.8399, 0.597], ["Ga", 0.9906, 0.9967, 0.5964], ["Ga", 0.1574, 0.3332, 0.5952], ["Ga", 0.331, 0.6677, 0.5963], ["Ga", 0.3331, 0.169, 0.5971], ["Ga", 0.4894, 0.4975, 0.5971], ["Ga", 0.6642, 0.8338, 0.5975], ["Ga", 0.4987, 0.0016, 0.5979], ["Ga", 0.6595, 0.3426, 0.5962], ["Ga", 0.8329, 0.6662, 0.5972], ["Ga", 0.8257, 0.1648, 0.5976], ["N", 0.1616, 0.6676, 0.5852], ["N", 0.3328, 0.0026, 0.5831], ["N", 0.1623, 0.1654, 0.585], ["N", 0.3261, 0.5, 0.5823], ["N", 0.498, 0.8343, 0.5833], ["N", 0.4923, 0.3352, 0.5821], ["N", 0.6626, 0.6644, 0.5853], ["N", 0.8273, 0.9994, 0.5825], ["N", 0.6616, 0.1729, 0.5843], ["N", 0.83, 0.5015, 0.5823], ["N", 0.9983, 0.8338, 0.5829], ["N", 0.9915, 0.3309, 0.5821], ["Ga", 0.1659, 0.6668, 0.5424], ["Ga", 0.3338, 0.0005, 0.5418], ["Ga", 0.1664, 0.1663, 0.5423], ["Ga", 0.3328, 0.5001, 0.5413], ["Ga", 0.5002, 0.8339, 0.5419], ["Ga", 0.4991, 0.3335, 0.5413], ["Ga", 0.6663, 0.6664, 0.5425], ["Ga", 0.8324, 0.0001, 0.5416], ["Ga", 0.6662, 0.1676, 0.5424], ["Ga", 0.833, 0.5002, 0.5414], ["Ga", 0.9999, 0.8332, 0.5417], ["Ga", 0.9983, 0.3327, 0.5413], ["N", 0.0, 0.5, 0.5281], ["N", 0.1667, 0.8333, 0.5281], ["N", 0.0, 0.0, 0.5281], ["N", 0.1667, 0.3333, 0.5281], ["N", 0.3333, 0.6667, 0.5281], ["N", 0.3333, 0.1667, 0.5281], ["N", 0.5, 0.5, 0.5281], ["N", 0.6667, 0.8333, 0.5281], ["N", 0.5, 0.0, 0.5281], ["N", 0.6667, 0.3333, 0.5281], ["N", 0.8333, 0.6667, 0.5281], ["N", 0.8333, 0.1667, 0.5281], ["Ga", 0.0, 0.5, 0.4865], ["Ga", 0.1667, 0.8333, 0.4865], ["Ga", 0.0, 0.0, 0.4865], ["Ga", 0.1667, 0.3333, 0.4865], ["Ga", 0.3333, 0.6667, 0.4865], ["Ga", 0.3333, 0.1667, 0.4865], ["Ga", 0.5, 0.5, 0.4865], ["Ga", 0.6667, 0.8333, 0.4865], ["Ga", 0.5, 0.0, 0.4865], ["Ga", 0.6667, 0.3333, 0.4865], ["Ga", 0.8333, 0.6667, 0.4865], ["Ga", 0.8333, 0.1667, 0.4865], ["N", 0.1667, 0.6667, 0.4729], ["N", 0.3333, 1.0, 0.4729], ["N", 0.1667, 0.1667, 0.4729], ["N", 0.3333, 0.5, 0.4729], ["N", 0.5, 0.8333, 0.4729], ["N", 0.5, 0.3333, 0.4729], ["N", 0.6667, 0.6667, 0.4729], ["N", 0.8333, 1.0, 0.4729], ["N", 0.6667, 0.1667, 0.4729], ["N", 0.8333, 0.5, 0.4729], ["N", 0.0, 0.8333, 0.4729], ["N", 1.0, 0.3333, 0.4729], ["Ga", 0.1667, 0.6667, 0.4312], ["Ga", 0.3333, 1.0, 0.4312], ["Ga", 0.1667, 0.1667, 0.4312], ["Ga", 0.3333, 0.5, 0.4312], ["Ga", 0.5, 0.8333, 0.4312], ["Ga", 0.5, 0.3333, 0.4312], ["Ga", 0.6667, 0.6667, 0.4312], ["Ga", 0.8333, 1.0, 0.4312], ["Ga", 0.6667, 0.1667, 0.4312], ["Ga", 0.8333, 0.5, 0.4312], ["Ga", 0.0, 0.8333, 0.4312], ["Ga", 1.0, 0.3333, 0.4312], ["N", 0.0, 0.5, 0.4176], ["N", 0.1667, 0.8333, 0.4176], ["N", 0.0, 0.0, 0.4176], ["N", 0.1667, 0.3333, 0.4176], ["N", 0.3333, 0.6667, 0.4176], ["N", 0.3333, 0.1667, 0.4176], ["N", 0.5, 0.5, 0.4176], ["N", 0.6667, 0.8333, 0.4176], ["N", 0.5, 0.0, 0.4176], ["N", 0.6667, 0.3333, 0.4176], ["N", 0.8333, 0.6667, 0.4176], ["N", 0.8333, 0.1667, 0.4176], ["Ga", 0.0, 0.5, 0.376], ["Ga", 0.1667, 0.8333, 0.376], ["Ga", 0.0, 0.0, 0.376], ["Ga", 0.1667, 0.3333, 0.376], ["Ga", 0.3333, 0.6667, 0.376], ["Ga", 0.3333, 0.1667, 0.376], ["Ga", 0.5, 0.5, 0.376], ["Ga", 0.6667, 0.8333, 0.376], ["Ga", 0.5, 0.0, 0.376], ["Ga", 0.6667, 0.3333, 0.376], ["Ga", 0.8333, 0.6667, 0.376], ["Ga", 0.8333, 0.1667, 0.376], ["N", 0.1667, 0.6667, 0.3623], ["N", 0.3333, 1.0, 0.3623], ["N", 0.1667, 0.1667, 0.3623], ["N", 0.3333, 0.5, 0.3623], ["N", 0.5, 0.8333, 0.3623], ["N", 0.5, 0.3333, 0.3623], ["N", 0.6667, 0.6667, 0.3623], ["N", 0.8333, 1.0, 0.3623], ["N", 0.6667, 0.1667, 0.3623], ["N", 0.8333, 0.5, 0.3623], ["N", 0.0, 0.8333, 0.3623], ["N", 1.0, 0.3333, 0.3623], ["H", 0.3333, 1.0, 0.3406], ["H", 0.1667, 0.1667, 0.3406], ["H", 0.3333, 0.5, 0.3406], ["H", 0.5, 0.8333, 0.3406], ["H", 0.6667, 0.6667, 0.3406], ["H", 0.6667, 0.1667, 0.3406], ["H", 0.8333, 0.5, 0.3406], ["H", 0.0, 0.8333, 0.3406], ["H", 1.0, 0.3333, 0.3406], ["Ga", 0.0021, 0.5011, 0.0005], ["Ga", 0.1677, 0.8303, 0.9987], ["Ga", 0.003, 0.9996, 0.0017], ["Ga", 0.1722, 0.3329, 0.0026], ["Ga", 0.339, 0.6616, 0.9973], ["Ga", 0.3385, 0.1624, 0.9999], ["Ga", 0.5077, 0.5021, 0.9987], ["Ga", 0.6782, 0.8404, 0.0011], ["Ga", 0.5062, 0.9967, 0.0005], ["Ga", 0.668, 0.3325, 0.0004], ["Ga", 0.8369, 0.6624, 0.9963], ["Ga", 0.8412, 0.172, 0.0021], ["N", 0.1739, 0.6673, 0.012], ["N", 0.3364, 0.9943, 0.0133], ["N", 0.1733, 0.1653, 0.0137], ["N", 0.3401, 0.5002, 0.0138], ["N", 0.502, 0.8291, 0.0132], ["N", 0.5003, 0.3318, 0.0137], ["N", 0.6744, 0.6685, 0.0132], ["N", 0.8426, 0.0073, 0.0153], ["N", 0.6705, 0.1671, 0.0141], ["N", 0.8349, 0.4963, 0.014], ["N", 0.0021, 0.8301, 0.0132], ["N", 0.0071, 0.3378, 0.0147], ["Ga", 0.1685, 0.6673, 0.0544], ["Ga", 0.3333, 0.9987, 0.0549], ["Ga", 0.1678, 0.1663, 0.0554], ["Ga", 0.3354, 0.5012, 0.0551], ["Ga", 0.4996, 0.8321, 0.0548], ["Ga", 0.4997, 0.3336, 0.055], ["Ga", 0.6683, 0.6665, 0.0545], ["Ga", 0.8344, 0.0008, 0.0561], ["Ga", 0.667, 0.1672, 0.0554], ["Ga", 0.8333, 0.5, 0.055], ["Ga", 0.9993, 0.8314, 0.0547], ["Ga", 0.0007, 0.3344, 0.0558], ["N", 0.0, 0.5, 0.0689], ["N", 0.1667, 0.8333, 0.0689], ["N", 0.0, 0.0, 0.0689], ["N", 0.1667, 0.3333, 0.0689], ["N", 0.3333, 0.6667, 0.0689], ["N", 0.3333, 0.1667, 0.0689], ["N", 0.5, 0.5, 0.0689], ["N", 0.6667, 0.8333, 0.0689], ["N", 0.5, 0.0, 0.0689], ["N", 0.6667, 0.3333, 0.0689], ["N", 0.8333, 0.6667, 0.0689], ["N", 0.8333, 0.1667, 0.0689], ["Ga", 0.0, 0.5, 0.1105], ["Ga", 0.1667, 0.8333, 0.1105], ["Ga", 0.0, 0.0, 0.1105], ["Ga", 0.1667, 0.3333, 0.1105], ["Ga", 0.3333, 0.6667, 0.1105], ["Ga", 0.3333, 0.1667, 0.1105], ["Ga", 0.5, 0.5, 0.1105], ["Ga", 0.6667, 0.8333, 0.1105], ["Ga", 0.5, 0.0, 0.1105], ["Ga", 0.6667, 0.3333, 0.1105], ["Ga", 0.8333, 0.6667, 0.1105], ["Ga", 0.8333, 0.1667, 0.1105], ["N", 0.1667, 0.6667, 0.1241], ["N", 0.3333, 1.0, 0.1241], ["N", 0.1667, 0.1667, 0.1241], ["N", 0.3333, 0.5, 0.1241], ["N", 0.5, 0.8333, 0.1241], ["N", 0.5, 0.3333, 0.1241], ["N", 0.6667, 0.6667, 0.1241], ["N", 0.8333, 1.0, 0.1241], ["N", 0.6667, 0.1667, 0.1241], ["N", 0.8333, 0.5, 0.1241], ["N", 0.0, 0.8333, 0.1241], ["N", 1.0, 0.3333, 0.1241], ["Ga", 0.1667, 0.6667, 0.1658], ["Ga", 0.3333, 1.0, 0.1658], ["Ga", 0.1667, 0.1667, 0.1658], ["Ga", 0.3333, 0.5, 0.1658], ["Ga", 0.5, 0.8333, 0.1658], ["Ga", 0.5, 0.3333, 0.1658], ["Ga", 0.6667, 0.6667, 0.1658], ["Ga", 0.8333, 1.0, 0.1658], ["Ga", 0.6667, 0.1667, 0.1658], ["Ga", 0.8333, 0.5, 0.1658], ["Ga", 0.0, 0.8333, 0.1658], ["Ga", 1.0, 0.3333, 0.1658], ["N", 0.0, 0.5, 0.1794], ["N", 0.1667, 0.8333, 0.1794], ["N", 0.0, 0.0, 0.1794], ["N", 0.1667, 0.3333, 0.1794], ["N", 0.3333, 0.6667, 0.1794], ["N", 0.3333, 0.1667, 0.1794], ["N", 0.5, 0.5, 0.1794], ["N", 0.6667, 0.8333, 0.1794], ["N", 0.5, 0.0, 0.1794], ["N", 0.6667, 0.3333, 0.1794], ["N", 0.8333, 0.6667, 0.1794], ["N", 0.8333, 0.1667, 0.1794], ["Ga", 0.0, 0.5, 0.2211], ["Ga", 0.1667, 0.8333, 0.2211], ["Ga", 0.0, 0.0, 0.2211], ["Ga", 0.1667, 0.3333, 0.2211], ["Ga", 0.3333, 0.6667, 0.2211], ["Ga", 0.3333, 0.1667, 0.2211], ["Ga", 0.5, 0.5, 0.2211], ["Ga", 0.6667, 0.8333, 0.2211], ["Ga", 0.5, 0.0, 0.2211], ["Ga", 0.6667, 0.3333, 0.2211], ["Ga", 0.8333, 0.6667, 0.2211], ["Ga", 0.8333, 0.1667, 0.2211], ["N", 0.1667, 0.6667, 0.2347], ["N", 0.3333, 1.0, 0.2347], ["N", 0.1667, 0.1667, 0.2347], ["N", 0.3333, 0.5, 0.2347], ["N", 0.5, 0.8333, 0.2347], ["N", 0.5, 0.3333, 0.2347], ["N", 0.6667, 0.6667, 0.2347], ["N", 0.8333, 1.0, 0.2347], ["N", 0.6667, 0.1667, 0.2347], ["N", 0.8333, 0.5, 0.2347], ["N", 0.0, 0.8333, 0.2347], ["N", 1.0, 0.3333, 0.2347], ["H", 0.3333, 1.0, 0.2564], ["H", 0.1667, 0.1667, 0.2564], ["H", 0.3333, 0.5, 0.2564], ["H", 0.5, 0.8333, 0.2564], ["H", 0.6667, 0.6667, 0.2564], ["H", 0.6667, 0.1667, 0.2564], ["H", 0.8333, 0.5, 0.2564], ["H", 0.0, 0.8333, 0.2564], ["H", 1.0, 0.3333, 0.2564], ["O", 0.3602, 0.2596, 0.865], ["Al", 0.2821, 0.6283, 0.7023], ["Al", 0.2963, 0.4894, 0.6505], ["N", 0.4904, 0.9917, 0.6384], ["O", 0.7133, 0.3086, 0.6725], ["Al", 0.6084, 0.6646, 0.7575], ["Al", 0.027, 0.6632, 0.8679], ["Al", 0.2854, 0.5074, 0.7685], ["O", 0.4393, 0.0207, 0.8532], ["O", 0.3987, 0.0591, 0.6872], ["O", 0.8612, 0.6355, 0.8616], ["O", 0.8451, 0.5211, 0.7844], ["N", 0.23, 0.4594, 0.6868], ["Ga", 0.4987, 0.8316, 0.6534], ["O", 0.3036, 0.8152, 0.7786], ["Al", 0.331, 0.2149, 0.9013], ["O", 0.8693, 0.1711, 0.8654], ["Al", 0.7953, 0.2464, 0.8428], ["Al", 0.5516, 0.9575, 0.8405], ["O", 0.9683, 0.9501, 0.7372], ["O", 0.679, 0.4497, 0.9069], ["N", 0.4624, 0.381, 0.6903], ["Al", 0.8177, 0.9928, 0.6545], ["O", 0.0645, 0.6333, 0.9064], ["Al", 0.1576, 0.9892, 0.9466], ["Al", 0.0199, 0.7056, 0.7062], ["O", 0.8623, 0.199, 0.9625], ["O", 0.9367, 0.3034, 0.8181], ["O", 0.2462, 0.0355, 0.8289], ["Al", 0.0354, 0.9337, 0.8905], ["O", 0.6732, 0.8096, 0.7311], ["O", 0.1639, 0.3424, 0.9633], ["Al", 0.1412, 0.5284, 0.893], ["O", 0.0752, 0.3836, 0.9138], ["O", 0.0306, 0.8446, 0.791], ["Al", 0.7928, 0.1293, 0.7892], ["O", 0.12, 0.8555, 0.8747], ["O", 0.3771, 0.1817, 0.6363], ["O", 0.4519, 0.8159, 0.8185], ["Ga", 0.6848, 0.5538, 0.8725], ["O", 0.2623, 0.6107, 0.7396], ["Al", 0.004, 0.6496, 0.9419], ["Al", 0.0215, 0.1729, 0.8495], ["Al", 0.9743, 0.3195, 0.6513], ["O", 0.2026, 0.5412, 0.8021], ["O", 0.5423, 0.025, 0.9615], ["O", 0.1986, 0.1345, 0.7023], ["O", 0.4188, 0.2282, 0.7426], ["O", 0.6631, 0.8458, 0.6371], ["O", 0.6215, 0.8919, 0.8673], ["O", 0.1803, 0.7443, 0.8372], ["Al", 0.425, 0.3204, 0.7756], ["O", 0.1776, 0.8917, 0.6365], ["O", 0.6585, 0.9878, 0.6818], ["O", 0.9393, 0.3175, 0.6877], ["O", 0.0492, 0.5098, 0.86], ["O", 0.1791, 0.0616, 0.9117], ["O", 0.6887, 0.0946, 0.8224], ["O", 0.3621, 0.6388, 0.9574], ["Al", 0.1137, 0.0123, 0.8069], ["O", 0.1779, 0.0885, 0.773], ["Al", 0.0223, 0.9995, 0.7023], ["O", 0.0158, 0.5043, 0.9606], ["N", 0.1777, 0.3345, 0.7406], ["Al", 0.7964, 0.0056, 0.8817], ["O", 0.6742, 0.1711, 0.9205], ["O", 0.5439, 0.4847, 0.7542], ["O", 0.325, 0.3683, 0.9086], ["O", 0.8842, 0.6683, 0.6356], ["Al", 0.2553, 0.9134, 0.8502], ["O", 0.9463, 0.9496, 0.6345], ["O", 0.6234, 0.3212, 0.9614], ["O", 0.4668, 0.1886, 0.9107], ["O", 0.9428, 0.4512, 0.6349], ["O", 0.9275, 0.8385, 0.9174], ["Ga", 0.065, 0.3729, 0.7181], ["Al", 0.8166, 0.394, 0.7602], ["Al", 0.271, 0.7206, 0.8098], ["Ga", 0.5574, 0.3859, 0.7225], ["O", 0.8948, 0.5582, 0.6863], ["O", 0.1696, 0.3495, 0.8524], ["Al", 0.893, 0.6866, 0.7759], ["Ga", 0.6622, 0.1313, 0.6595], ["O", 0.4253, 0.4547, 0.635], ["Al", 0.3457, 0.4274, 0.8702], ["O", 0.1379, 0.8227, 0.9578], ["O", 0.9594, 0.011, 0.8702], ["O", 0.9297, 0.1145, 0.77], ["N", 0.8271, 0.1528, 0.6376], ["Al", 0.092, 0.9172, 0.7553], ["O", 0.4624, 0.658, 0.7733], ["O", 0.602, 0.7318, 0.9107], ["O", 0.3231, 0.595, 0.8823], ["O", 0.4799, 0.8977, 0.7375], ["O", 0.0174, 0.846, 0.6863], ["O", 0.3505, 0.6608, 0.6357], ["O", 0.0484, 0.1182, 0.8169], ["Al", 0.8188, 0.4906, 0.6521], ["O", 0.7454, 0.2257, 0.7695], ["O", 0.6886, 0.9457, 0.7787], ["O", 0.494, 0.2795, 0.8044], ["Al", 0.5141, 0.1542, 0.9447], ["Al", 0.6446, 0.2768, 0.8969], ["O", 0.3309, 0.1146, 0.9606], ["Al", 0.3476, 0.0207, 0.6527], ["O", 0.6514, 0.4165, 0.6328], ["Al", 0.855, 0.9093, 0.94], ["O", 0.2344, 0.9416, 0.7348], ["O", 0.2907, 0.359, 0.7861], ["Al", 0.5814, 0.8755, 0.7118], ["N", 0.5294, 0.5595, 0.8616], ["Al", 0.8188, 0.9275, 0.7577], ["Al", 0.5159, 0.701, 0.8789], ["O", 0.0142, 0.9998, 0.9622], ["Al", 0.097, 0.4373, 0.831], ["O", 0.9168, 0.0394, 0.6844], ["Al", 0.7126, 0.0612, 0.943], ["O", 0.7746, 0.7513, 0.7731], ["Ga", 0.4293, 0.1909, 0.8367], ["O", 0.6845, 0.2898, 0.861], ["O", 0.9538, 0.4359, 0.7336], ["O", 0.137, 0.3602, 0.6338], ["Al", 0.0031, 0.8377, 0.6493], ["O", 0.7174, 0.3886, 0.7286], ["Ga", 0.4978, 0.8456, 0.7768], ["Al", 0.6683, 0.4884, 0.944], ["N", 0.7, 0.8779, 0.962], ["Ga", 0.3299, 0.4517, 0.9433], ["Ga", 0.2821, 0.8024, 0.7396], ["Al", 0.3301, 0.0992, 0.7163], ["O", 0.9908, 0.7272, 0.7424], ["Ga", 0.2836, 0.3362, 0.7064], ["Al", 0.1186, 0.2113, 0.7722], ["N", 0.5185, 0.5152, 0.9575], ["O", 0.1862, 0.7193, 0.7019], ["Ga", 0.5557, 0.7073, 0.9473], ["N", 0.8367, 0.6246, 0.9575], ["Al", 0.4873, 0.352, 0.6535], ["Al", 0.8342, 0.3884, 0.7029], ["O", 0.8151, 0.0216, 0.9182], ["O", 0.451, 0.7449, 0.689], ["Al", 0.0162, 0.3495, 0.9478]]}, "definitions": "The barrier for holes is the channel's valence edge less the insulator's, and that for electrons is the insulator's conduction edge less the channel's. By our own rule, the glass's valence edge passes over one filled level for every 20 anions, which in oxides usually puts it 0.2 to 0.7 eV under the highest, and with nitrogen can put it further. Its conduction edge passes over up to as many empty levels that are spread over fewer than ten atoms.", "run_times": ["r²SCAN and HSE06 on the channel's crystal (4 atoms): 11 s on 16 vCPUs (Intel Xeon).", "melt, quench and vibrations of the glass with PET-MAD, 6 runs (124 atoms): 2,200 to 2,322 s each on 4 vCPUs (AMD EPYC).", "r²SCAN relaxation of the glass in the DFT code, 6 runs (124 atoms): 117 to 654 s each on 16 vCPUs (AMD EPYC, Intel Xeon).", "levels of the glass in the DFT code, once with HSE06 and twice with dielectric-dependent PBE0, 6 runs (124 atoms): 199 to 460 s each on 16 vCPUs (AMD EPYC, Intel Xeon).", "melt and quench of the insulator on the channel with PET-MAD, 10 runs (310 atoms): 1,285 to 2,459 s each on 16 vCPUs (AMD EPYC).", "r²SCAN relaxation of the stack in the DFT code, 10 runs (400 atoms): 300 to 964 s each on 16 vCPUs (AMD EPYC, Intel Xeon)."]}